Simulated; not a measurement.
{"formula": "CdZnSeS", "space_group": "R3m", "property": "Raman spectrum", "method": {"name": "harmonic modes at Γ, from force constants, Born charges and Raman tensors by perturbation theory in r²SCAN, with Placzek's formula for a powder's areas at 532 nm and 300 K, off resonance", "program": "The DFT code, with our own scripts for the modes, their symmetries and their areas", "known_error": "In our tests on 40 insulators, half of 110 measured Raman lines were met within 1.4%, and nine in ten within 7%; the line of largest area was the one that is measured strongest in 8 of 10 crystals (whose spectra we took from memory), and no efficiency was set against a measured one."}, "notes": ["Strongest means of largest area. Widths aren't calculated, and a narrow line may stand taller.", "Only a few kinds of bond are examined in naming a mode's motion, so it may also stretch others.", "Stability away from Γ wasn't calculated.", "The remaining notes are on the crystal's structure and ground state.", "The gap in r²SCAN is typically 20 to 30% too narrow, by our tests."], "caution": "Some of these results are doubtful; see the notes after them.", "values": {"lines_allowed_by_symmetry": 6, "strongest_line_cm-1": 162, "strongest_line_percent_of_area": 75, "strongest_line_efficiency_1e-9_per_cm_per_sr": 500, "total_efficiency_1e-9_per_cm_per_sr": 670, "lines": [{"frequency_cm-1": 47, "symmetry": "E", "area_percent_of_strongest": null, "kinetic_energy_and_motion": "Zn 49%, Cd 24%, S 17%"}, {"frequency_cm-1": 162, "symmetry": "A1", "area_percent_of_strongest": 100, "kinetic_energy_and_motion": "Cd 52%, Zn 33%"}, {"frequency_cm-1": 183, "symmetry": "E", "area_percent_of_strongest": 4, "kinetic_energy_and_motion": "Se 60%, Cd 37%"}, {"frequency_cm-1": 210, "symmetry": "A1", "area_percent_of_strongest": 3, "kinetic_energy_and_motion": "Se 51%, Zn 44%; stretches Zn–Se"}, {"frequency_cm-1": 218, "symmetry": "E", "area_percent_of_strongest": 19, "kinetic_energy_and_motion": "S 70%, Zn 26%; stretches Zn–S"}, {"frequency_cm-1": 277, "symmetry": "A1", "area_percent_of_strongest": 8, "kinetic_energy_and_motion": "S 86%"}], "optical_modes_by_where_symmetry_allows_them": {"Raman and infrared": "3A1 + 3E"}, "mean_electronic_permittivity": 6.12}, "structure": {"cell": {"a": 4.045, "c": 20.293}, "sites": [["Cd", "3a", 0, 0, 0], ["Zn", "3a", 0, 0, 0.4908], ["Se", "3a", 0, 0, 0.6111], ["S", "3a", 0, 0, 0.1246]], "relaxed_in": "r²SCAN", "starting_structure": "a calculated one from the Alexandria database"}, "ground_state": {"method": "r²SCAN", "program": "dft", "energy_above_hull_meV_per_atom": 86, "magnetic_order": "none"}, "notes_on_the_results": {"notes": ["Its lines under 50 cm⁻¹ aren't counted among the strongest, in the shares or in the efficiencies. They lie close to the laser's own line, and their areas go nearly as the inverse square of an unsure frequency. As calculated, and in percent of the strongest line above 50 cm⁻¹, the area is 47 at 47 cm⁻¹.", "In the vibration at 162 cm⁻¹, with the largest move of an atom taken as 0.1 Å, the first-order changes of length include +0.03 Å for Zn–S (2.43 Å long), −0.04 Å for Zn–Se (2.44 Å long), +0.08 Å for Cd–S (2.53 Å long) and −0.07 Å for Cd–Se (2.59 Å long).", "With a least direct gap of only 1.11 eV in r²SCAN, the Raman strengths are rough, and in our test a gap of 1.2 eV gave ZnO the wrong strongest line. They grow fast as a gap narrows, so any error in the gap shows in them, and a laser of 2.33 eV that is near the real gap, or above it, gives other strengths, by resonance.", "Polar modes are given at their transverse frequencies, with only the Raman area that is scattered within about 15 cm⁻¹ of those. Their longitudinal and oblique waves scatter at other frequencies, up to 303 cm⁻¹, and are left out of the lines, the total and the shares."]}, "run_times": {"this_property": ["r²SCAN DFPT Γ-point phonons, permittivity and Born charges with their ground state (4 atoms, 256 k-points, 864-point k-mesh for the density and further k-points of its own for the field's response): 25 s on 16 vCPUs (AMD EPYC).", "r²SCAN DFPT Raman tensors and χ⁽²⁾ with their ground state (4 atoms, 6×6×6 k-mesh, 12×12×12 k-mesh for the density and further k-points of its own for the field's response): 2.0 min on 16 vCPUs (AMD EPYC).", "Together these used 38 vCPU-minutes."]}}